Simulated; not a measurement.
{"formula": "Ca2AuP", "space_group": "P2_1/m", "property": "Mössbauer parameters", "of": {"nucleus": "197Au"}, "method": {"name": "r²SCAN", "program": "dft", "known_error": "Those of linear gold(I) were 11 to 38% too small, and those of square-planar gold(III) up to 1.9 mm/s off, most of all where the measured one is near zero."}, "notes": ["Spin–orbit coupling is left out, which can move the gradients at and beside Au. In our tests it moved some heavy elements' by next to nothing, and Bi's in Bi₂Se₃ by over half.", "The line was fitted to shifts from −1.47 to +2.45 mm/s, so one outside that range may be further off."], "structure": {"cell": {"a": 5.859, "b": 4.402, "c": 7.793, "beta": 109.87}, "sites": [["Ca", "2e", 0.2194, 0.25, 0.4315], ["Ca", "2e", 0.2323, 0.25, 0.9322], ["Au", "2e", 0.6787, 0.25, 0.7912], ["P", "2e", 0.6748, 0.25, 0.2944]], "relaxed_in": "r²SCAN", "starting_structure": "a calculated one from the Alexandria database"}, "values": {"sites": {"Au": {"isomer_shift_mm_per_s": null, "quadrupole_splitting_mm_per_s": 3.49, "Vzz_1e21_V_per_m2": 31.9, "asymmetry": 0.44, "Vzz_axis": "along c"}}}, "ground_state": {"method": "r²SCAN", "program": "dft", "energy_above_hull_meV_per_atom": 21, "magnetic_order": "none"}, "notes_on_the_results": {"notes": ["The parameters are for atoms at rest. Velocities are for the γ ray of 77.3 keV. The splitting has the sign of eQVzz, for the ground level's tabulated quadrupole moment Q of +547 mb (Stone, IAEA, INDC(NDS)-0833, 2021).", "At Au the isomer shift comes out as +7.71 mm/s.", "By Löwdin's projections in the DFT code, Au's d orbitals hold 9.69 electrons, and dxy + dx²−y² − (dxz + dyz)/2 − dz² is −0.02, with z along the axis of Vzz. These counts move charge from anions to cations, so they compare only between sites with like neighbours, and to about 0.03 electron. A positive imbalance makes Vzz more positive, but uneven p orbitals, which aren't counted, often outweigh it.", "The isomer shift is against a source in Pt, from the density at the nucleus by a straight line that is fitted to the measured shifts of 12 sites. It misses those by nearly a fifth of their range, so the shift isn't given as a value.", "The remaining notes are on the crystal's structure and ground state.", "At its size, the gap in r²SCAN is typically 20 to 40% too narrow, by our tests, and can be under half the real one."]}, "run_times": {"this_property": ["r²SCAN single point with electric field gradients (8 atoms, 210 k-points): 11 s on 4 vCPUs (Intel Xeon).", "r²SCAN single point (8 atoms, 210 k-points): 16 s on 4 vCPUs (AMD EPYC).", "Together these used 1.8 vCPU-minutes."]}}